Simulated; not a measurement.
{"formula": "La2Pt4CuGa3", "space_group": "P-4m2", "property": "Bader charges", "method": {"name": "r²SCAN, with Bader's analysis of the density", "program": "our DFT code", "known_error": "In our tests on over 100 crystals, our DFT code's and VASP's mean charges of an element differed by 0.01 e in the median, and by about 0.3 e at most, in perchlorates, where our DFT code's match a calculation with all the electrons."}, "notes": ["Sites are numbered by element in the order of the structure's list, and are given only where an element's atoms differ by 0.05 e or more.", "A Bader charge is not an oxidation state: in a salt it's usually smaller, and in an alloy it also counts how the atoms share the space.", "Our own script averages the atoms' charges, and gives any maximum of the density on a bond between two like atoms of a non-metal or metalloid to those atoms.", "Electrons between the atoms, as in an electride, count as an atom's unless the density has a maximum there.", "The values leave out spin–orbit coupling."], "values": {"mean_charges_e": {"La": 1.67, "Pt": -1.17, "Cu": 0.07, "Ga": 0.43}, "charges_of_unlike_sites_e": {"Pt1": -0.94, "Pt2": -0.94, "Pt3": -1.4}, "mean_basin_volumes_Å3": {"La": 20.8, "Pt": 23.5, "Cu": 13.7, "Ga": 14.0}}, "structure": {"cell": {"a": 4.191, "c": 10.884}, "sites": [["La", "2g", 0, 0.5, 0.2585], ["Pt", "1a", 0, 0, 0], ["Pt", "1b", 0.5, 0.5, 0], ["Pt", "2g", 0, 0.5, 0.6375], ["Cu", "1c", 0.5, 0.5, 0.5], ["Ga", "1d", 0, 0, 0.5], ["Ga", "2g", 0, 0.5, 0.8694]], "relaxed_in": "r²SCAN", "starting_structure": "a calculated one from the Alexandria database"}, "ground_state": {"method": "r²SCAN", "program": "our DFT code", "energy_above_hull_meV_per_atom": 14, "magnetic_order": "none"}, "run_times": {"this_property": ["Our DFT code, r²SCAN single point with Bader charges (10 atoms, 432 k-points): 48 s on 4 vCPUs (AMD EPYC)."]}}